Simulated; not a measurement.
{"formula": "C8H11Cl2NPtSe", "space_group": "P-1", "property": "refractive index and optical absorption", "method": {"name": "r²SCAN+rVV10 by independent particles, moved to HSE06's gap, without excitons, local fields, phonons or spin–orbit coupling", "program": "dft", "known_error": "In our tests on three crystals of molecules or rare-gas atoms the refractive index was 6 to 9% too high, partly because their relaxed cells are denser than the measured ones."}, "notes": ["If p, d or f levels of Pt form a band edge, spin–orbit coupling mixes them, which can brighten a weak or forbidden transition, though not one that parity forbids, and can shrink the spread between polarisations.", "If this gap lies between the filled and the empty d levels of Pt, excitations within that shell can absorb light far below it.", "The onsets rest on HSE06's gap, which is too narrow in such crystals, and leave out excitons, which lower a real edge and so take back much of that error, or reverse it. In our two tests, that gap lay 0.3 and 0.4 eV above the measured edge of absorption.", "Coordinates of k are in the reciprocal axes of the conventional cell.", "The remaining notes are on the crystal's structure and ground state.", "In a crystal of molecules, the gap in r²SCAN+rVV10 was typically 35 to 45% narrower than by G₀W₀ in our tests.", "With spin–orbit coupling a gap in r²SCAN+rVV10 is usually too narrow, so it needn't be nearer the real one than the gap without."], "caution": "Some of these results are doubtful; see the notes after them.", "structure": {"cell": {"a": 7.786, "b": 8.266, "c": 8.37, "alpha": 84.02, "beta": 87.61, "gamma": 86.13}, "sites": [["N", "2i", 0.25, 0.3233, -0.0081], ["H", "2i", 0.0403, 0.8829, 0.2095], ["H", "2i", -0.0003, 0.4053, 0.7001], ["H", "2i", 0.1239, 0.349, 0.9634], ["H", "2i", 0.1356, 0.8983, 0.6622], ["H", "2i", 0.1658, 0.1438, 0.1668], ["H", "2i", 0.216, 0.4802, 0.4836], ["H", "2i", 0.2493, 0.0678, -0.0127], ["H", "2i", 0.3238, 0.3293, 0.8873], ["H", "2i", 0.3462, 0.9705, 0.4451], ["H", "2i", 0.4621, 0.0052, 0.2106], ["H", "2i", 0.4531, 0.8542, 0.9444], ["Pt", "2i", 0.3238, 0.5003, 0.1232], ["C", "2i", 0.0549, 0.1474, 0.6958], ["C", "2i", 0.0771, 0.3106, 0.6445], ["C", "2i", 0.1529, 0.0259, 0.6243], ["C", "2i", 0.197, 0.3532, 0.5224], ["C", "2i", 0.268, 0.1553, 0.0738], ["C", "2i", 0.2729, 0.0669, 0.5011], ["C", "2i", 0.293, 0.2304, 0.4508], ["C", "2i", 0.4428, 0.1255, 0.1452], ["Se", "2i", 0.4714, 0.293, 0.2914], ["Cl", "2i", 0.1638, 0.6902, 0.9514], ["Cl", "2i", 0.4118, 0.7, 0.2714]], "relaxed_in": "r²SCAN+rVV10", "starting_structure": "a measured one from the Crystallography Open Database"}, "values": {"refractive_index_at_long_wavelengths": 1.88, "electronic_permittivity": 3.55, "refractive_index_at_589_nm": 1.93, "refractive_index_at_589_nm_by_polarisation": {"at 34° from a": 1.8, "at 47° from c": 1.96, "at 35° from b": 2.02}, "birefringence_at_long_wavelengths": 0.193, "birefringence_at_589_nm": 0.218, "abbe_number": 26, "onset_of_direct_absorption_at_1_per_μm_eV": 3.94, "onset_above_band_gap_eV": 0.13, "onset_of_direct_absorption_at_10_per_μm_eV": 4.55, "direct_absorption_at_589_nm_per_μm": 0, "efficiency_of_an_ideal_solar_cell_0.5_μm_thick_by_direct_absorption_percent": 0.1}, "ground_state": {"method": "r²SCAN+rVV10", "program": "dft", "energy_above_hull_meV_per_atom": 164, "magnetic_order": "none"}, "notes_on_the_results": {"notes": ["Every transition is moved up by 1.10 eV, which makes the least direct gap 3.83 eV, as in HSE06. The band gap in HSE06 is 3.81 eV, and without phonons nothing is absorbed between the two.", "The transition across r²SCAN+rVV10's least direct gap, at the zone-boundary point k = (0.5, 0, 0.5), is weak: its Kane energy 2|p|²/m is 0.02 eV, as a mean over polarisations. The first transition at that point whose mean Kane energy is 1 eV or more lies 1.45 eV higher.", "Some polarisation reaches 1 per μm at 3.86 eV, and at 4.56 eV all of them do, a spread of 0.70 eV. The first polarisation lies at 42° from c and the last at 42° from b, 66° apart. In between, the strongest absorption falls back to 1.9 per μm, at 4.08 eV.", "Up to 11 eV, the mean ε₂, smoothed by 0.1 eV, has peaks of 0.83 at 4.6 eV, 3.1 at 5.5 eV and 6.2 at 6.4 eV.", "Spin–orbit coupling, which is left out, narrows the least direct gap by 0.12 eV, and may move the onsets by as much."]}, "run_times": {"this_property": ["HSE06 single point with band energies (48 atoms, 3×3×3 k-mesh, bands at 8 k-points): 42 s on 32 vCPUs (Intel Xeon).", "r²SCAN+rVV10 single point with independent-particle optics (48 atoms, 36 k-points, 230 bands, k·p interpolation between the k-points): 50 s on 16 vCPUs (Intel Xeon).", "r²SCAN+rVV10 single point with independent-particle optics (48 atoms, 36 k-points, 1 k-point for the optics, 80 empty bands): 36 s on 16 vCPUs (Intel Xeon).", "Together these used 45 vCPU-minutes."]}}